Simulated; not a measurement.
{"formula": "MoO3", "space_group": "P4/nmm", "property": "Seebeck coefficient against doping and temperature", "of": {"carriers": "holes"}, "method": {"name": "Boltzmann equation at a constant relaxation time, on HSE06's bands with spin–orbit coupling, as our own script fitted them to its levels and r²SCAN's", "program": "The DFT code and BoltzTraP2 26.3.1", "known_error": "In our tests on five undoped semimetals at 300 K, it had the wrong sign in two, and missed the measured coefficients by 8 to 79 μV/K, while it gave another, Fe₂VAl, a false gap of about 1 eV. In later tests with the DFT code on ScAs and WSi₂, whose bands overlap by over 1 eV, it had the right signs, and missed their small coefficients by up to 7 μV/K. In our tests on 16 doped crystals with gaps under 1 eV in r²SCAN, it missed 66 measured coefficients by 20 μV/K in the median, and nine in ten by under 70."}, "notes": ["BoltzTraP2 interpolated the bands from 328 k-points that symmetry leaves distinct, and misses further points near the edges by about 1 meV.", "Each mass is that of one parabolic band with as many holes and the same conductivity or Seebeck coefficient. Those are of the holes alone, and count the undoped crystal's own among them.", "While one sign of carrier conducts, the coefficient depends on how the relaxation time changes with energy, and not on its length. The second set of values has scattering in proportion to the density of states, which in doped crystals missed measurements by more, nearly always falling short, and sometimes had the wrong sign.", "The highest power factor is sought among the dopings of 10¹⁷ to 10²¹ per cm³ that give the coefficient the carriers' own sign, and leave the Fermi level within 0.5 eV of the gap.", "Doping only moves the Fermi level in the static crystal's bands, which is crude at 10²¹ per cm³. Phonon drag and polarons are left out, and whether the crystal can be so doped or so heated isn't calculated."], "caution": "Some of these results are doubtful; see the notes after them.", "values": {"net_doping_per_cm3": [1e+18, 1e+19, 1e+20, 1e+21], "seebeck_coefficient_microvolt_per_K": {"300 K": [650, 452, 253, 70], "600 K": [657, 511, 313, 118], "900 K": [-258, 394, 346, 151]}, "seebeck_coefficient_with_scattering_by_density_of_states_microvolt_per_K": {"300 K": [645, 447, 250, 69], "600 K": [451, 504, 309, 115], "900 K": [-493, 11, 332, 144]}, "seebeck_coefficient_by_axis_microvolt_per_K": {"a": {"300 K": [650, 452, 253, 70], "600 K": [657, 511, 313, 118], "900 K": [-258, 394, 346, 151]}, "c": {"300 K": [607, 409, 215, 73], "600 K": [689, 503, 308, 147], "900 K": [443, 672, 514, 395]}}, "conductivity_over_relaxation_time_1e18_per_ohm_m_s": {"300 K": [0.019, 0.19, 1.9, 19], "600 K": [0.02, 0.19, 1.9, 19], "900 K": [0.16, 0.22, 1.9, 18]}, "conductivity_over_relaxation_time_by_axis_1e18_per_ohm_m_s": {"a": {"300 K": [0.029, 0.29, 2.9, 28], "600 K": [0.029, 0.28, 2.8, 28], "900 K": [0.24, 0.33, 2.8, 27]}, "c": {"300 K": [1.7e-05, 0.00017, 0.0016, 0.012], "600 K": [1.4e-05, 0.00014, 0.0013, 0.013], "900 K": [4.9e-05, 0.00017, 0.0017, 0.02]}}, "undoped_seebeck_coefficient_microvolt_per_K": {"600 K": -515, "900 K": -354}, "undoped_seebeck_coefficient_with_scattering_by_density_of_states_microvolt_per_K": {"600 K": -717, "900 K": -499}, "undoped_seebeck_coefficient_by_axis_microvolt_per_K": {"a": {"600 K": -515, "900 K": -354}, "c": {"600 K": 34, "900 K": 286}}, "undoped_conductivity_over_relaxation_time_1e18_per_ohm_m_s": {"600 K": 0.0094, "900 K": 0.19}, "undoped_conductivity_over_relaxation_time_by_axis_1e18_per_ohm_m_s": {"a": {"600 K": 0.014, "900 K": 0.29}, "c": {"600 K": 2.3e-06, "900 K": 4.4e-05}}, "undoped_carriers_of_each_sign_per_cm3": {"600 K": 7.5e+16, "900 K": 1.6e+18}, "fermi_level_below_the_valence_band_top_eV": {"300 K": [-0.14, -0.08, -0.02, 0.1], "600 K": [-0.32, -0.2, -0.08, 0.09], "900 K": [-0.45, -0.33, -0.15, 0.08]}, "conductivity_mass_in_electron_masses": {"300 K": [1.5, 1.5, 1.5, 1.5], "600 K": [1.5, 1.5, 1.5, 1.5], "900 K": [1.5, 1.5, 1.5, 1.5]}, "seebeck_mass_in_electron_masses": {"300 K": [3.4, 3.4, 3.2, 2.4], "600 K": [2.7, 2.7, 2.6, 2.2], "900 K": [2.3, 2.3, 2.3, 2.1]}, "highest_power_factor_over_relaxation_time_1e10_W_per_m_K2_s": {"300 K": 15, "600 K": 29, "900 K": 42}, "doping_at_that_power_factor_per_cm3": {"300 K": 3e+20, "600 K": 5e+20, "900 K": 8e+20}, "seebeck_coefficient_at_that_power_factor_microvolt_per_K": {"300 K": 168, "600 K": 168, "900 K": 170}, "gap_of_these_bands_eV": 0.82}, "structure": {"origin_choice": 2, "cell": {"a": 5.25, "c": 4.126}, "sites": [["Mo", "2c", 0.25, 0.25, 0.0866], ["O", "2c", 0.25, 0.25, 0.4979], ["O", "4d", 0, 0, 0]], "relaxed_in": "r²SCAN", "starting_structure": "a calculated one from the Alexandria database"}, "ground_state": {"method": "r²SCAN", "program": "dft", "energy_above_hull_meV_per_atom": 29, "magnetic_order": "none"}, "notes_on_the_results": {"notes": ["The bands are r²SCAN's, corrected by a fit to HSE06's own levels at 57 k-points. Near the edges the fit misses a point that is left out of it by about 1 meV, on average.", "The bands have a gap of 0.82 eV, against a gap of 0.12 eV in r²SCAN with spin–orbit coupling.", "Within 0.3 eV of their top, the valence bands have maxima at Z (one valley). Valleys with a barrier of under 15 meV between them count as one.", "The undoped crystal's own electrons and holes change the coefficient by 10 μV/K or more up to 10¹⁸ per cm³ at 600 K and up to 10¹⁹ at 900 K, and the second set's often at heavier doping and lower temperature too. Those values, of which some even have their sign reversed, hang on the gap, and on giving electrons and holes the same relaxation time.", "The undoped values hang on the gap, and the coefficient above all on the assumption that electrons and holes have the same relaxation time. At 600 K they hold only for a perfect crystal, since a real one's defects can outnumber so few carriers. At 300 K the gap is too wide for the sums to give them.", "The values without an axis are for grains of all orientations side by side. It can conduct under 5% as well along c as it does at best, so the coefficient there is of little use, and a few carriers of the other sign can set it.", "The remaining notes are on the crystal's structure and ground state.", "The crystal lies 29 meV per atom above another structure of this formula, one from the Materials Project in space group P2_1/c.", "In r²SCAN, a gap as narrow as this crystal's is often half the real one, or less."]}, "run_times": {"this_property": ["r²SCAN+SOC single point with band energies, 4 runs (8 atoms, 160 k-points): from 10 s (bands at 72 k-points) to 21 s (bands at 100 k-points) on 16 vCPUs (Intel Xeon), summing to 65 s.", "r²SCAN+SOC single point with band energies (8 atoms, 160 k-points, bands at 12 k-points): 15 s on 4 vCPUs (Intel Xeon).", "Gaussian-process model of a hybrid's correction to the bands, 3 runs: 2 s each on 4 vCPUs (AMD EPYC), summing to 6 s.", "HSE06+SOC single point with band energies, 2 runs (8 atoms, 54 k-points, light settings): 18 s (bands at 20 k-points) and 68 s (bands at 25 k-points) on 16 vCPUs.", "BoltzTraP2, band interpolation and Boltzmann transport (8 atoms, 5 bands, 328 irreducible k-points): 13 s on 4 vCPUs (AMD EPYC).", "BoltzTraP2, band interpolation and search for valleys (8 atoms, 5 bands, 328 irreducible k-points): 10 s on 4 vCPUs (AMD EPYC).", "Together these used 43 vCPU-minutes."]}}